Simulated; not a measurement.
{"formula": "HfPo", "space_group": "P6_3/mmc", "property": "plasma frequency and Fermi velocity", "method": {"name": "r²SCAN", "program": "The DFT code and BoltzTraP2 26.3.1", "known_error": "In our tests on 28 metals, its plasma frequencies missed the measured ones by 13% in the median and were mostly too high, most of all in the magnets Fe and FeSn, at 1.7 and 2.6 times the measured."}, "notes": ["BoltzTraP2 interpolated the bands from 2604 irreducible k-points. The sums over the Fermi surface are at 300 K, without spin–orbit coupling. The plasma frequency is Drude's, unscreened. All electrons are taken to have one mean free path λ, which isn't calculated. Correlations that make electrons heavier are left out.", "The remaining notes are on the crystal's structure and ground state.", "A real form can lie above another if it is made at high pressure or temperature. DFT can also misrank two forms, as r²SCAN puts rutile above anatase, and hcp Co above bcc.", "Nearly all the compounds of Po from which the hull is built are copies of like elements' compounds, so a missing competing phase is likelier than usual."], "caution": "The crystal's structure or ground state is in some doubt; see the notes after the results.", "structure": {"cell": {"a": 3.76, "c": 8.292}, "sites": [["Hf", "2a", 0, 0, 0], ["Po", "2c", "1/3", "2/3", 0.25]], "relaxed_in": "r²SCAN", "starting_structure": "a measured one from the Crystallography Open Database"}, "values": {"plasma_frequency_eV": 2.96, "rms_fermi_velocity_1e5_m_per_s": 5.61, "resistivity_times_mean_free_path_1e-16_ohm_m2": 32.9, "lowest_plasma_frequency_eV": 2.85, "highest_plasma_frequency_eV": 3.17, "resistivity_times_mean_free_path_along_best_axis_1e-16_ohm_m2": 32.0, "resistivity_times_mean_free_path_along_worst_axis_1e-16_ohm_m2": 33.4}, "ground_state": {"method": "r²SCAN", "program": "dft", "energy_above_hull_meV_per_atom": 362, "magnetic_order": "none"}, "notes_on_the_results": {"notes": ["The plasma frequency is 2.85 eV in the ab plane and 3.17 along c, with a root mean square of 2.96. On their own k-mesh, these sums have 0.27 states per eV and atom at the Fermi level.", "The resistivity times λ is 33.4 × 10⁻¹⁶ Ω m² in the ab plane and 32.0 along c, with a harmonic mean of 32.9.", "The remaining notes are on the crystal's structure and ground state.", "The crystal's relaxation moved far from the starting structure.", "Its volume ends 6% larger and its cell's c ends 23% longer than in the measured structure from which it began, which is beyond the usual error.", "Another structure of this formula, one built by analogy with a form of HfTe, in space group P4/nmm, lies 337 meV per atom below the crystal."]}, "run_times": {"this_property": ["r²SCAN single point with band energies, 7 runs (4 atoms, 605 k-points): from 11 s (bands at 76 k-points) to 25 s (bands at 320 k-points) on 4 vCPUs (AMD EPYC), summing to 2.4 min.", "r²SCAN single point with band energies, 2 runs (4 atoms, 605 k-points): 18 s (bands at 1,080 k-points) and 32 s (bands at 2,604 k-points) on 16 vCPUs (AMD EPYC).", "BoltzTraP2, band interpolation and Boltzmann transport, 5 runs (4 atoms, 5 bands): from 5 s (76 irreducible k-points) to 47 s (2,604 irreducible k-points) on 4 vCPUs (AMD EPYC), summing to 71 s.", "Together these used 28 vCPU-minutes."]}}